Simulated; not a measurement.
{"formula": "Ag2CoScF7", "space_group": "Imma", "property": "band gap and magnetic moments under pressure", "method": {"name": "r²SCAN+U (U = 2.3 eV on Co), from cells of slightly less and more volume with the shape and atoms relaxed, at 0 K", "program": "dft", "known_error": "In our tests of r²SCAN on nine mostly stiff crystals without moments, the gap's dE/d ln V was on average 1.0 eV from the measured one and its dE/dP 7 meV per GPa, though a soft crystal's error per GPa can be many times that, and those tests say nothing of a magnet's slopes."}, "notes": ["The remaining notes are on the crystal's structure and ground state.", "In our tests on five chlorides and bromides, the gap in r²SCAN with a U was up to 1.5 eV too narrow. We have tested no fluoride, whose gap may be several eV too narrow.", "r²SCAN+U can choose the wrong magnetic order, or give one to a crystal that really has none."], "caution": "Some of these results are doubtful; see the notes after them.", "values": {"gap_slope_with_pressure_meV_per_GPa": 18.3, "gap_slope_with_log_volume_eV": -1.35, "least_direct_gap_slope_with_log_volume_eV": -1.35, "log_moment_slope_with_log_volume": 0.0, "hydrostatic_bulk_modulus_GPa": 73.9}, "structure": {"cell": {"a": 7.486, "b": 10.544, "c": 7.804}, "sites": [["Ag", "4a", 0, 0, 0], ["Ag", "4c", 0.25, 0.25, 0.25], ["Co", "4d", 0.25, 0.25, 0.75], ["Sc", "4b", 0, 0, 0.5], ["F", "4e", 0, 0.25, 0.8369], ["F", "8h", 0, 0.0941, 0.271], ["F", "16j", 0.1982, 0.1186, 0.5646]], "relaxed_in": "r²SCAN+U (U = 2.3 eV on Co)", "starting_structure": "a calculated one from the Materials Cloud three-dimensional crystals database, as copied in the data set Massive Atomic Diversity"}, "ground_state": {"method": "r²SCAN+U", "program": "dft", "energy_above_hull_meV_per_atom": 19, "band_gap_eV": 2.1, "magnetic_order": "antiferromagnetic"}, "notes_on_the_results": {"notes": ["With 2% less and more volume (steps of 0.02 in ln V), and the shape and atoms relaxed, in the same magnetic order, the pressure changes by +1.55 and −1.40 GPa, which is a bulk modulus of 73.9 GPa. Each 1% of volume changes a by 0.23%, b by 0.31% and c by 0.46%.", "The r²SCAN+U gap changes by +28 meV when squeezed and by −26 meV when stretched, so dE/d ln V is −1.35 eV and dE/dP is 18.3 meV per GPa.", "The gap stays direct, so the least direct gap has nearly the same slope.", "The integral of the spin density's size, which is 0.27 μB per atom, changes by −0.01% when squeezed and by +0.01% when stretched, so d ln m/d ln V is 0.00.", "Its elastic constants didn't settle whether the structure is mechanically stable, and these results are for it with its symmetry kept."]}, "run_times": {"this_property": ["r²SCAN+U relaxation in a fixed cell, 6 runs (22 atoms, 5×5×5 k-mesh, spin-polarised): from 24 s (1 step) to 58 s (4 steps) on 16 vCPUs (AMD EPYC), summing to 4.2 min.", "r²SCAN+U single point with band energies, 3 runs (22 atoms, 5×5×5 k-mesh, bands at 24 k-points, spin-polarised): 19 to 30 s each on 16 vCPUs (AMD EPYC), summing to 72 s.", "Together these used 86 vCPU-minutes."]}}